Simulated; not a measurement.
{"formula": "TbGaTeO6", "space_group": "P312", "property": "effective masses", "method": {"name": "r²SCAN without spin–orbit coupling or phonons, as the bare bands' conductivity masses, averaged over each edge's carriers at 300 K", "program": "Our DFT code and BoltzTraP2 26.3.1"}, "notes": ["A carrier's mass is the harmonic mean over directions.", "The distance to the next band is the least at one k-point, among the states within 0.1 eV of the edge.", "Real 4f levels, which are left out, can lie within the gap, and then take the place of a band edge.", "Coordinates of k are in the reciprocal axes of the conventional cell.", "The remaining notes are on the crystal's structure and ground state.", "Tb is calculated as trivalent, with its 4f electrons held in the core, so their moment and levels are left out. Its PAW file is pslibrary's, regenerated with an added f projector that was set by agreement with VASP.", "Tb's filled 4f level can really lie above the anions' bands, and narrow the gap greatly.", "The gap in r²SCAN is usually too narrow, unless a real 4f level lies inside it.", "The ground state's values with spin–orbit coupling are our DFT code's without it, plus the changes that VASP finds in r²SCAN, since our DFT code can't add it with our PAW files that hold 4f electrons in the core."], "caution": "Some of these results are doubtful; see the notes after them.", "structure": {"cell": {"a": 5.104, "c": 4.92}, "sites": [["Tb", "1a", 0, 0, 0], ["Ga", "1d", "1/3", "2/3", 0.5], ["Te", "1f", "2/3", "1/3", 0.5], ["O", "6l", 0.3673, 0.0084, 0.7185]], "relaxed_in": "r²SCAN", "starting_structure": "a calculated one from the Alexandria database"}, "values": {"electron_mass_mₑ": 0.48, "electron_masses_by_direction_mₑ": {"in the ab plane": 0.47, "along c": 0.51}, "electron_density_of_states_mass_mₑ": 0.47, "effective_density_of_conduction_states_at_300_K_per_cm3": 8e+18, "conduction_bottom_at": "Γ", "distance_to_the_next_conduction_band_eV": 3.15, "hole_mass_mₑ": 5.6, "hole_masses_by_direction_mₑ": {"in the ab plane": 7.4, "along c": 3.7}, "hole_density_of_states_mass_mₑ": 14, "effective_density_of_valence_states_at_300_K_per_cm3": 1.3e+21, "valence_top_at": "near k = (0.29, 0, 0)", "distance_to_the_next_valence_band_eV": 0.03}, "ground_state": {"method": "r²SCAN", "program": "our DFT code", "energy_above_hull_meV_per_atom": 0, "magnetic_order_without_4f_moments": "none"}, "notes_on_the_results": {"on_the_method": {"known_error": "We have no test on bands as narrow as its holes', whose masses depend strongly on the functional, and whose real carriers often hop as small polarons."}}, "run_times": {"this_property": ["Our DFT code, r²SCAN single point with band energies, 2 runs (9 atoms, 96 k-points): 9 s (bands at 70 k-points) and 11 s (bands at 29 k-points) on 4 vCPUs (Intel Xeon).", "Our DFT code, r²SCAN single point with band energies, 3 runs (9 atoms, 96 k-points): from 10 s (bands at 320 k-points) to 16 s (bands at 291 k-points) on 16 vCPUs (Intel Xeon), summing to 41 s.", "BoltzTraP2, band interpolation and Boltzmann transport (9 atoms, 5 bands, 350 irreducible k-points): 7 s on 4 vCPUs (AMD EPYC).", "Together these used 13 vCPU-minutes."]}}